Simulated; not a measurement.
{"formula": "NbRuRhAu", "space_group": "Pmmm", "property": "Mössbauer parameters", "of": {"nucleus": "99Ru"}, "method": {"name": "r²SCAN", "program": "dft", "known_error": "In our tests its isomer shifts missed 11 measured ones by 0.06 mm/s on average, of a range of 1.9."}, "notes": ["The parameters are for atoms at rest. Velocities are for the γ ray of 89.4 keV. The coupling is eQVzz, for the excited level's tabulated quadrupole moment Q of +231 mb (Stone, IAEA, INDC(NDS)-0833, 2021).", "The hyperfine field rests on the calculated magnetic order, leaves out its orbital and dipolar parts, which can be as large, and isn't given as a value. In our tests on two oxides, with parallel spins, it was 0.9 and 2.9 times the measured one.", "The isomer shift is against Ru metal, from the density at the nucleus by a straight line that is fitted to the measured shifts of 11 sites. Four of those are complex ions, which we calculated in salts of our own choice. We haven't compared this nucleus's calculated couplings with measured ones.", "Spin–orbit coupling is left out, which can move the gradients at and beside Au. In our tests it moved some heavy elements' by next to nothing, and Bi's in Bi₂Se₃ by over half.", "The gradients are those of the magnetic state, whose order, uneven filling of the orbitals or slight distortion can give a site a gradient or an asymmetry that the structure's symmetry forbids."], "caution": "The crystal's structure or ground state is in some doubt; see the notes after the results.", "values": {"sites": {"Ru": {"isomer_shift_mm_per_s": -0.26, "quadrupole_coupling_mm_per_s": -0.3, "Vzz_1e21_V_per_m2": -3.86, "asymmetry": 0.66, "Vzz_axis": "along c", "contact_hyperfine_field_T": null}}}, "structure": {"cell": {"a": 3.74, "b": 3.992, "c": 4.083}, "sites": [["Nb", "1a", 0, 0, 0], ["Ru", "1f", 0.5, 0.5, 0], ["Rh", "1d", 0.5, 0, 0.5], ["Au", "1g", 0, 0.5, 0.5]], "relaxed_in": "r²SCAN", "starting_structure": "a calculated one from the Alexandria database"}, "ground_state": {"method": "r²SCAN", "program": "dft", "energy_above_hull_meV_per_atom": 67, "magnetic_order": "ferromagnetic"}, "notes_on_the_results": {"notes": ["At Ru the calculation gives a contact hyperfine field of −6.3 T, counted as positive along the crystal's net spin moment.", "By Löwdin's projections, Ru's d orbitals hold 7.40 electrons, and dxy + dx²−y² − (dxz + dyz)/2 − dz² is +0.02, with z along the axis of Vzz. These counts move charge from anions to cations, so they compare only between sites with like neighbours, and to about 0.03 electron. A positive imbalance makes Vzz more positive, but uneven p orbitals, which aren't counted, often outweigh it.", "The remaining notes are on the crystal's structure and ground state.", "DFT often gives a metal weak moments that the real one lacks, so this one's may not be real.", "Spin–orbit coupling takes the ground state's largest spin moment from 0.23 to 0.16 μB."]}, "run_times": {"this_property": ["r²SCAN single point with electric field gradients, 2 runs (4 atoms, spin-polarised): 93 s (6,300 k-points) and 2.7 min (15,960 k-points) on 16 vCPUs (Intel Xeon).", "r²SCAN single point (4 atoms, 3,432 k-points, spin-polarised): 48 s on 16 vCPUs (Intel Xeon).", "Together these used 81 vCPU-minutes."]}}